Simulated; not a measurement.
{"formula": "V8Cr2Ir", "space_group": "C2/m", "property": "magnetic ground state among collinear orders", "method": {"name": "r²SCAN", "program": "dft", "known_error": "On metals of V to Ni other than oxides and halides in our tests, it told rightly whether a magnet has a net moment or is an antiferromagnet in 82 of 96, made strong magnets' net moments 14% too large on average, and gave moments to 13 of 22 that have no magnetic order. Its competing phases and elements may have used any of our builds. Put on one zero, their energies agreed within 0.13 meV per atom in nine of ten, but about one magnetic run in fifty ended in another state."}, "notes": ["The values leave out spin–orbit coupling.", "r²SCAN puts the magnetic metals Cr, Fe and Co too low in energy beside many of their compounds, so one that has been made can seem unstable, most of all where that element is among its competing phases."], "values": {"magnetic_order": "none", "kind_of_order_is_decided_in_this_method": true, "net_moment_μB_per_formula_unit": 0.0}, "structure": {"cell": {"a": 12.269, "b": 4.144, "c": 6.463, "beta": 120.59}, "sites": [["V", "4i", 0.096, 0, 0.4604], ["V", "4i", 0.1832, 0, 0.9154], ["V", "4i", 0.3588, 0, 0.8057], ["V", "4i", 0.4511, 0, 0.2754], ["Cr", "4i", 0.2749, 0, 0.3647], ["Ir", "2a", 0, 0, 0]], "relaxed_in": "r²SCAN", "starting_structure": "a guess, made by putting other elements into another crystal's structure, and relaxing or resizing it with learned potentials"}, "ground_state": {"method": "r²SCAN", "program": "dft", "energy_above_hull_meV_per_atom": 20}, "notes_on_the_results": {"notes": ["No lower state came from starting with parallel or opposed spins."]}}